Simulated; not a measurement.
{"formula": "Sr8Ga2P", "space_group": "C2/m", "property": "orbital make-up of the electronic states", "method": {"name": "r²SCAN, with Löwdin's projections of the states", "program": "our DFT code", "known_error": "In our tests on 61 crystals, our DFT code and VASP agreed within 0.05 eV on a centre and 1 point on a share nine times in ten, but another choice of orbitals often changes a share by 10 to 60% of itself, and typically moves a centre by 0.1 eV, or by 0.3 for an early metal's d and 0.7 for a metal's p."}, "notes": ["Our DFT code projects the states on free atoms' orbitals, made orthogonal by Löwdin's method, and our own script averages over energy, so counts and shares are approximate."], "caution": "The crystal's structure or ground state is in some doubt; see the notes after the results.", "structure": {"cell": {"a": 20.599, "b": 4.342, "c": 10.679, "beta": 92.5}, "sites": [["Sr", "4i", 0.0975, 0, 0.5444], ["Sr", "4i", 0.1469, 0, 0.9692], ["Sr", "4i", 0.2759, 0, 0.6834], ["Sr", "4i", 0.4913, 0, 0.8086], ["Ga", "4i", 0.338, 0, 0.2634], ["P", "2a", 0, 0, 0]], "relaxed_in": "r²SCAN", "starting_structure": "a calculated one from the Alexandria database"}, "values": {"filled_shells": null, "shares_at_the_fermi_level_percent": null}, "ground_state": {"method": "r²SCAN", "program": "our DFT code", "energy_above_hull_meV_per_atom": 61, "magnetic_order": "ferromagnetic", "kind_of_order_is_decided_in_this_method": false}, "notes_on_the_results": {"notes": ["A run for this analysis departs from the ground state's: a moment differs by 0.81 μB. So one of the two isn't converged, or they are in different states. For that reason its figures, which follow, don't count as the crystal's values. Filled states per atom, of the shells that this analysis covers, with their centre, and in brackets their mean energies around the 10% and the 90% mark: Ga 4s, 1.7 electrons at −5.69 eV (−6.08 to −3.44); Ga 4p, 3.4 electrons at −0.91 eV (−1.99 to −0.22); P 3p, 5.0 electrons at −2.10 eV (−2.70 to −1.08). Energies are from the Fermi level, and states are counted down to −17 eV. A shell may have gaps between its marks, and a little weight in a distant band can pull either one far out.", "A run for this analysis departs from the ground state's: a moment differs by 0.60 μB. So one of the two isn't converged, or they are in different states. For that reason its figures, which follow, don't count as the crystal's values. States at the Fermi level, per eV and per atom of each element: Sr 4d 0.476, Ga 4s 0.042, Ga 4p 0.897 and P 3p 0.116. So the states there are 54% Sr 4d, 1% Ga 4s, 25% Ga 4p, 2% P 3p and 18% in other orbitals. The d shell of Sr is wide enough to take in part of its neighbours' states, so its share can be too high. All the states, of both spins, per eV and atom: 0.640 at the Fermi level. Below it they average 0.636 over 0.3 eV and 0.695 over 1.5 eV, and above it 0.573 and 1.010. Within 1.5 eV of the Fermi level, and averaged over about 0.1 eV, that density is highest (1.51) at +1.30 eV. It is lowest (0.41) at −1.25 eV.", "The remaining notes are on the crystal's structure and ground state.", "The magnetic order is undecided, since no order with opposed spins was tried. DFT often gives a metal weak moments that the real one lacks, so this one's may not be real."]}, "run_times": {"this_property": ["Our DFT code, r²SCAN single point with density of states, 6 runs (11 atoms, 1,536-point k-mesh for the density of states, spin-polarised): from 7.2 min (324 k-points) to 33 min (845 k-points) on 32 vCPUs, summing to 87 min.", "Our DFT code, r²SCAN single point with density of states (11 atoms, 324 k-points, 1,536-point k-mesh for the density of states, spin-polarised): 10 min on 16 vCPUs (AMD EPYC).", "Together these used 49 vCPU-hours.", "Of these, the runs added for the analysis of the shells (methods run: r²SCAN) used 20 vCPU-hours.", "Of these, the runs added for the analysis of the Fermi level (methods run: r²SCAN) used 29 vCPU-hours.", "A calculation may also rest on runs that weren't added for it."]}}